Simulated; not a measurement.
{"formula": "Y3Au", "space_group": "Pnma", "property": "orbital make-up of the electronic states", "method": {"name": "r²SCAN, with Löwdin's projections of the states", "program": "our DFT code", "known_error": "In our tests on 61 crystals, our DFT code and VASP agreed within 0.05 eV on a centre and 1 point on a share nine times in ten, but another choice of orbitals often changes a share by 10 to 60% of itself, and typically moves a centre by 0.1 eV, or by 0.3 for an early metal's d and 0.7 for a metal's p."}, "notes": ["Our DFT code projects the states on free atoms' orbitals, made orthogonal by Löwdin's method, and our own script averages over energy, so counts and shares are approximate.", "A shell's centre is the mean energy of the middle 80% of its filled states, over all its element's atoms, and its marks are the means around their 10% and 90% points. Its count includes its share of the bonds, so a formally empty shell has one too.", "Energies are from the Fermi level, and states are counted down to −12 eV, or −17 for Y 4d. A shell may have gaps between its marks, so its centre is a mean and needn't be a level. Weight in a distant band can pull a mark far out, and the centre too.", "Densities of states are of both spins, and are converged to about 5%, except beside narrow peaks and in dips. Those at the Fermi level are averaged over about 0.1 eV, so beside a steep edge they take in its tail.", "The rest of the states lies in shells that aren't named, such as most elements' outer s, or in no orbital, as between the atoms. Most metals' empty p shells aren't projected on, so their neighbours' counts and shares take in part of that weight.", "The d shell of Y is wide enough to take in part of the neighbours' states, so its weight in the filled states and at the Fermi level can be too high.", "These states are calculated without spin–orbit coupling, which would split Au 5d."], "caution": "The crystal's structure or ground state is in some doubt; see the notes after the results.", "structure": {"cell": {"a": 7.11, "b": 9.91, "c": 6.605}, "sites": [["Y", "4c", 0.021, 0.25, 0.1313], ["Y", "8d", 0.1834, 0.0596, 0.6836], ["Au", "4c", 0.3946, 0.25, 0.9485]], "relaxed_in": "r²SCAN", "starting_structure": "a calculated one from the Alexandria database"}, "values": {"filled_shells": {"Y 4d": {"electrons_per_atom": 2.0, "centre_eV": -1.29, "lower_mark_eV": -4.7, "upper_mark_eV": -0.2}, "Au 5d": {"electrons_per_atom": 9.5, "centre_eV": -5.25, "lower_mark_eV": -5.5, "upper_mark_eV": -5.1}}, "states_at_the_fermi_level_per_eV_per_atom": 0.95, "mean_states_per_eV_per_atom_in_ranges_from_the_fermi_level": {"−1.5 to 0 eV": 0.87, "−0.3 to 0 eV": 1.05, "0 to 0.3 eV": 0.67, "0 to 1.5 eV": 1.14}, "shares_at_the_fermi_level_percent": {"Y 4d": 75, "Au 5d": 2, "the rest": 23}, "states_at_the_fermi_level_per_eV_per_atom_of_its_element": {"Y 4d": 0.95, "Au 5d": 0.06}}, "ground_state": {"method": "r²SCAN", "program": "our DFT code", "energy_above_hull_meV_per_atom": 23, "magnetic_order": "ferromagnetic"}, "notes_on_the_results": {"notes": ["Within 1.5 eV of the Fermi level the density of states, per eV and atom and averaged over about 0.1 eV, is highest (1.79) at +0.95 eV. Within 1.5 eV of the Fermi level it is lowest (0.36) at the lower end of that range.", "The remaining notes are on the crystal's structure and ground state.", "DFT often gives a metal weak moments that the real one lacks, so this one's may not be real."]}, "run_times": {"this_property": ["Our DFT code, r²SCAN single point with density of states (16 atoms, 120 k-points, 700-point k-mesh for the density of states, spin-polarised): 2.2 min on 16 vCPUs (AMD EPYC)."]}}